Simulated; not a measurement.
{"formula": "Y4AsTe3", "space_group": "Cmmm", "property": "Bader charges", "method": {"name": "r²SCAN+rVV10, with Bader's analysis of the density", "program": "our DFT code", "known_error": "In our tests on over 100 crystals, our DFT code's and VASP's mean charges of an element differed by 0.01 e in the median, and by about 0.3 e at most, in perchlorates, where our DFT code's match a calculation with all the electrons."}, "notes": ["Sites are numbered by element in the order of the structure's list, and are given only where an element's atoms differ by 0.05 e or more.", "A Bader charge is not an oxidation state: in a salt it's usually smaller, and in an alloy it also counts how the atoms share the space.", "Our own script averages the atoms' charges, and gives any maximum of the density on a bond between two like atoms of a non-metal or metalloid to those atoms.", "Electrons between the atoms, as in an electride, count as an atom's unless the density has a maximum there.", "The values leave out spin–orbit coupling."], "caution": "The crystal's structure or ground state is in some doubt; see the notes after the results.", "structure": {"cell": {"a": 8.666, "b": 12.156, "c": 4.241}, "sites": [["Y", "4g", 0.2782, 0, 0], ["Y", "4j", 0, 0.2674, 0.5], ["As", "2c", 0.5, 0, 0.5], ["Te", "2d", 0, 0, 0.5], ["Te", "4e", 0.25, 0.25, 0]], "relaxed_in": "r²SCAN+rVV10", "starting_structure": "a calculated one from the Alexandria database"}, "values": {"mean_charges_e": {"Y": 1.67, "As": -2.13, "Te": -1.52}, "charges_of_unlike_sites_e": {"Te1": -1.43, "Te2": -1.56}, "mean_basin_volumes_Å3": {"Y": 16.8, "As": 34.6, "Te": 40.5}}, "ground_state": {"method": "r²SCAN+rVV10", "program": "our DFT code", "energy_above_hull_meV_per_atom": 18, "magnetic_order": "none"}, "notes_on_the_results": {"notes": ["The remaining notes are on the crystal's structure and ground state.", "Learned potentials relaxed some other structures of this formula and put them higher, and DFT didn't calculate them, so one may still be lower."]}, "run_times": {"this_property": ["Our DFT code, r²SCAN+rVV10 single point with Bader charges (8 atoms, 384 k-points): 40 s on 4 vCPUs (AMD EPYC)."]}}